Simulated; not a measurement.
{"formula": "MgNbRuGa", "space_group": "F-43m", "property": "refractive index and optical absorption", "method": {"name": "r²SCAN by independent particles, moved to HSE06's gap, without excitons, local fields, phonons or spin–orbit coupling", "program": "dft", "known_error": "In our tests on 54 crystals with direct gaps over 1.2 eV, it missed the refractive index measured below the gap by 3% on average, while Abbe numbers were about a quarter too high, and absorption near the edge was often only half the measured."}, "notes": ["The onsets share the error of HSE06's gap. In our tests on 13 compounds of Ru, Rh or Os without moments, to which it gave under 2.3 eV, HSE06's gap was always wider than the measured one, by 0.35 eV on average.", "The remaining notes are on the crystal's structure and ground state.", "In an intermetallic compound, boride, carbide or silicide of a transition metal, the gap in r²SCAN can be too wide as well as too narrow."], "caution": "Some of these results are doubtful; see the notes after them.", "structure": {"cell": {"a": 6.258}, "sites": [["Mg", "4a", 0, 0, 0], ["Nb", "4c", 0.25, 0.25, 0.25], ["Ru", "4b", 0.5, 0.5, 0.5], ["Ga", "4d", 0.75, 0.75, 0.75]], "relaxed_in": "r²SCAN", "starting_structure": "a calculated one from the Open Quantum Materials Database"}, "values": {"refractive_index_at_long_wavelengths": 4.9, "electronic_permittivity": 24.0, "refractive_index_at_589_nm": 6.17, "abbe_number": null, "onset_of_direct_absorption_at_1_per_μm_eV": 1.66, "onset_above_band_gap_eV": 0.65, "onset_of_direct_absorption_at_10_per_μm_eV": 1.71, "direct_absorption_at_589_nm_per_μm": 83, "efficiency_of_an_ideal_solar_cell_0.5_μm_thick_by_direct_absorption_percent": 15.5}, "ground_state": {"method": "r²SCAN", "program": "dft", "energy_above_hull_meV_per_atom": 102, "magnetic_order": "none"}, "notes_on_the_results": {"notes": ["Every transition is moved up by 0.29 eV, which makes the least direct gap 1.60 eV, as in HSE06. The band gap in HSE06 is 1.01 eV, and without phonons nothing is absorbed between the two.", "The transition across r²SCAN's least direct gap, at L, is weak: its Kane energy 2|p|²/m is 0.03 eV, as a mean over polarisations. That is summed over the 2 transitions within about 0.03 eV of the lowest. The first transition at that point whose mean Kane energy is 1 eV or more lies 0.39 eV higher.", "Up to 9 eV, the mean ε₂, smoothed by 0.1 eV, has peaks of 50 at 2.1 eV, 25 at 3.7 eV, 15 at 5.4 eV and 6.5 at 7.9 eV.", "Light of 589 nm lies above the direct gap, so the index there is the real part of a complex one, which we haven't tested and which can change fast with the wavelength. The index doesn't rise from 656 nm to 486, where it is 8.76 and 4.61, so it has no Abbe number.", "Sunlight (AM1.5G) offers 47.8 mA/cm² above the band gap of 1.01 eV, of which a film 500 nm thick on a mirror, with no reflection at its front, absorbs 24.1 by direct transitions. With only the radiative loss of a perfect absorber with that gap, a film's efficiency would be 15.5%. With so indirect a gap a real film also absorbs with a phonon's help, as silicon does, and could be far more efficient."]}, "run_times": {"this_property": ["HSE06 single point with band energies (4 atoms, 6×6×6 k-mesh, bands at 2 k-points): 8 s on 16 vCPUs (AMD EPYC).", "r²SCAN single point with independent-particle optics (4 atoms, 8×8×8 k-mesh, 50 bands, k·p interpolation between the k-points): 19 s on 4 vCPUs (AMD EPYC).", "r²SCAN single point with independent-particle optics (4 atoms, 8×8×8 k-mesh, 1 k-point for the optics, 17 empty bands): 7 s on 4 vCPUs (AMD EPYC).", "Together these used 3.9 vCPU-minutes."]}}